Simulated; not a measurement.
{"formula": "La2Mg12Ag7", "space_group": "P-6", "property": "electric field gradients and quadrupole couplings", "method": {"name": "r²SCAN", "program": "dft", "known_error": "In our tests on 74 crystals, 83 quadrupole couplings of various elements lay typically 10% from the measured ones, and within 25% four times in five, though small ones can be far off."}, "notes": ["The gradients are for atoms at rest. Vzz is the tensor's principal value of largest size. A coupling is the size of eQVzz/h, for the isotope's tabulated quadrupole moment Q (Stone, IAEA, INDC(NDS)-0833, 2021). A site's number counts its element's sites in the structure's order."], "caution": "Some of these results are doubtful; see the notes after them.", "values": {"sites": {"La1": {"Vzz_1e21_V_per_m2": -6.75, "asymmetry": 0.0, "Vzz_axis": "along c", "isotope": "139La", "quadrupole_coupling_size_MHz": 33.6, "highest_NQR_line_MHz": 7.2}, "La2": {"Vzz_1e21_V_per_m2": -9.11, "asymmetry": 0.0, "Vzz_axis": "along c", "isotope": "139La", "quadrupole_coupling_size_MHz": 45.4, "highest_NQR_line_MHz": 9.72}, "Mg1": {"Vzz_1e21_V_per_m2": -0.83, "asymmetry": 0.3, "isotope": "25Mg", "quadrupole_coupling_size_MHz": 4.01, "highest_NQR_line_MHz": 1.18}, "Mg2": {"Vzz_1e21_V_per_m2": -0.67, "asymmetry": 0.01, "isotope": "25Mg", "quadrupole_coupling_size_MHz": 3.22, "highest_NQR_line_MHz": 0.967}, "Mg3": {"Vzz_1e21_V_per_m2": 0.55, "asymmetry": 0.8, "isotope": "25Mg", "quadrupole_coupling_size_MHz": 2.63, "highest_NQR_line_MHz": 0.719}, "Mg4": {"Vzz_1e21_V_per_m2": 0.29, "asymmetry": 0.78, "isotope": "25Mg", "quadrupole_coupling_size_MHz": 1.38, "highest_NQR_line_MHz": 0.378}, "Ag1": {"Vzz_1e21_V_per_m2": null}, "Ag2": {"Vzz_1e21_V_per_m2": -2.91, "asymmetry": 0.16}, "Ag3": {"Vzz_1e21_V_per_m2": 1.25, "asymmetry": 0.98}}}, "structure": {"cell": {"a": 11.264, "c": 4.233}, "sites": [["La", "1a", 0, 0, 0], ["La", "1d", "1/3", "2/3", 0.5], ["Mg", "3j", 0.102, 0.386, 0], ["Mg", "3j", 0.3893, 0.2126, 0], ["Mg", "3k", 0.049, 0.7633, 0.5], ["Mg", "3k", 0.5402, 0.1115, 0.5], ["Ag", "1e", "2/3", "1/3", 0], ["Ag", "3j", 0.0778, 0.6162, 0], ["Ag", "3k", 0.2476, 0.0395, 0.5]], "relaxed_in": "r²SCAN", "starting_structure": "a calculated one from the Alexandria database"}, "ground_state": {"method": "r²SCAN", "program": "dft", "energy_above_hull_meV_per_atom": 20, "magnetic_order": "none"}, "notes_on_the_results": {"notes": ["In 10²¹ V/m², Vzz comes out as +0.21 (asymmetry 0.00) at Ag1. That isn't given as a value, since it changes much with the k-points.", "At Mg1, Mg2, Mg3, Mg4, Ag2 and Ag3, a coarser mesh of k-points may change the gradient by up to a quarter, or by 0.04 × 10²¹ V/m² where it is small.", "Where the asymmetry is near 1, Vzz's sign and axis say little."]}, "run_times": {"this_property": ["r²SCAN single point with electric field gradients, 2 runs (21 atoms): 19 s (300 k-points) and 65 s (540 k-points) on 16 vCPUs."]}}